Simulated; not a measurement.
{"formula": "B6As", "space_group": "R-3m", "property": "point defect", "of": {"defect": "Si on As's site"}, "method": {"name": "DD-RSH-CAM supercell at one k-point, with the atoms held where r²SCAN left them after a search in PBEsol, and corrected for its size", "program": "VASP 6.6.1, with our DFT code for the band gap and the permittivities, and pydefect 0.10.1 for the correction", "known_error": "Four deep acceptors' levels were 0.4 to 1.2 eV deeper than measured."}, "notes": ["Charges from +1 to −1 were calculated, in a supercell of 112 atoms whose images lie 10.6 Å apart. There, at one mean-value k-point, away from Γ, VASP relaxed six defect structures with PBEsol, and then, with r²SCAN, the best at each charge that the defect held. A relaxation stops, often at its first step in the second functional, once it is predicted to gain under 4 meV more in the first or 8 meV in the second, and that gain is counted. One that runs out of steps may have up to 50 meV left. The size correction (after Kumagai and Oba) uses a static permittivity of 7.5 to 8.2 by axis.", "The remaining notes are on the crystal's structure and ground state.", "The gap in r²SCAN is typically 20 to 30% too narrow, by our tests."], "caution": "Some of these results are doubtful; see the notes after them.", "values": {}, "structure": {"cell": {"a": 6.132, "c": 11.896}, "sites": [["B", "18h", 0.1033, 0.8967, 0.3816], ["B", "18h", 0.1503, 0.8497, 0.5279], ["As", "6c", 0, 0, 0.1004]], "relaxed_in": "r²SCAN", "starting_structure": "a calculated one from the Materials Project"}, "ground_state": {"method": "r²SCAN", "program": "our DFT code", "energy_above_hull_meV_per_atom": 0, "magnetic_order": "none"}, "notes_on_the_results": {"notes": ["VASP then ran DD-RSH-CAM on three of the defect's structures and on the perfect cell, with the atoms held. Those are the states that were stable in r²SCAN or might become so, and the hybrid hasn't tested any other charge. The valence-band top is the perfect cell's highest level, moved by r²SCAN's step from its k-point to the true top, and the gap of 3.5 eV is DD-RSH-CAM's by our DFT code. DD-RSH-CAM's share of exact exchange falls from 100% at short range to 14% at long range, which is the inverse of the crystal's electronic permittivity, and is half way between at 0.3 Å.", "Its levels in DD-RSH-CAM aren't settled, since at a charge of +1 a carrier has a wide orbital, which in so small a cell gains up to 0.2 eV too much by exchange with itself.", "Counting from the valence-band top, the study from r²SCAN's energies, in HSE06's gap of 3.4 eV, has (0/−1) at 0.38 eV. That puts (0/−1) 3.03 eV below HSE06's conduction-band bottom.", "These further numbers aren't settled. By DD-RSH-CAM's own states, at +1, 0 and −1, (+1/0) lies 0.04 eV above the valence-band top, and (0/−1) lies 0.73 eV above the valence-band top. The energy of so spread a hole depends on the cell. At its one k-point, the perfect crystal's highest filled level lies 0.24 eV below the valence-band top, and the hole gains up to 0.24 eV by exchange with itself."]}, "run_times": {"this_property": ["Our DFT code, r²SCAN DFPT permittivity and Born charges with their ground state (14 atoms, 5×5×5 k-mesh, further k-points of its own for the field's response): 33 s on 4 vCPUs (Intel Xeon).", "Our DFT code, RPA@r²SCAN dielectric matrix at one q-point with its ground state (14 atoms, 4 k-points, 1,159 empty bands, 150 eV screening cutoff): 11 s on 16 vCPUs (AMD EPYC).", "Our DFT code, DD-RSH-CAM single point (14 atoms, 80 k-points): 24 s on 16 vCPUs (AMD EPYC).", "Our DFT code, DD-RSH-CAM's screened stand-in single point with band energies (14 atoms, 80 k-points, bands at 5 k-points): 50 s on 16 vCPUs (AMD EPYC).", "Our DFT code, r²SCAN single point (14 atoms, 80 k-points): 4 s on 4 vCPUs (AMD EPYC 9R14).", "Our DFT code, HSE06 single point with band energies (14 atoms, 80 k-points, bands at 5 k-points): 41 s on 16 vCPUs (AMD EPYC).", "Our DFT code, r²SCAN single point with band energies (14 atoms, 175 k-points, bands at 4 k-points): 8 s on 4 vCPUs (AMD EPYC).", "Our DFT code, r²SCAN DFPT Γ-point phonons, permittivity and Born charges with their ground state (14 atoms, 5×5×5 k-mesh, further k-points of its own for the field's response): 18 s on 16 vCPUs (AMD EPYC).", "pydefect, finite-size charge corrections, 8 runs: 2 to 3 s each on 4 vCPUs, summing to 19 s.", "Its runs, timed or not, include those on the perfect crystal, and the semilocal search for the defect's structures."]}}